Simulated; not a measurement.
{"formula": "Sr2Pd5Pt5", "space_group": "Pmmm", "property": "electric field gradients and quadrupole couplings", "method": {"name": "r²SCAN", "program": "our DFT code", "known_error": "These runs use's own PAW data, which differ from the ground state's."}, "notes": ["The gradients are for atoms at rest. Vzz is the tensor's principal value of largest size. A coupling is the size of eQVzz/h, for the isotope's tabulated quadrupole moment Q (Stone, IAEA, INDC(NDS)-0833, 2021). A site's number counts its element's sites in the structure's order.", "Spin–orbit coupling is left out, which can move the gradients at and beside Pt. In our tests it moved some heavy elements' by next to nothing, and Bi's in Bi₂Se₃ by over half."], "caution": "Some of these results are doubtful; see the notes after them.", "structure": {"cell": {"a": 4.402, "b": 5.392, "c": 9.364}, "sites": [["Sr", "1a", 0, 0, 0], ["Sr", "1g", 0, 0.5, 0.5], ["Pd", "1d", 0.5, 0, 0.5], ["Pd", "2q", 0, 0, 0.3316], ["Pd", "2r", 0, 0.5, 0.167], ["Pt", "1f", 0.5, 0.5, 0], ["Pt", "4v", 0.5, 0.2487, 0.248]], "relaxed_in": "r²SCAN", "starting_structure": "a calculated one from the Alexandria database"}, "values": {"sites": {"Sr1": {"Vzz_1e21_V_per_m2": 4.51, "asymmetry": 0.02, "isotope": "87Sr", "quadrupole_coupling_size_MHz": 33.3, "highest_NQR_line_MHz": 5.55}, "Sr2": {"Vzz_1e21_V_per_m2": 4.8, "asymmetry": 0.08, "isotope": "87Sr", "quadrupole_coupling_size_MHz": 35.4, "highest_NQR_line_MHz": 5.89}, "Pd1": {"Vzz_1e21_V_per_m2": -4.28, "asymmetry": 0.64, "isotope": "105Pd", "quadrupole_coupling_size_MHz": 68.3, "highest_NQR_line_MHz": 19.2}, "Pd2": {"Vzz_1e21_V_per_m2": -3.06, "asymmetry": 0.29, "isotope": "105Pd", "quadrupole_coupling_size_MHz": 48.8, "highest_NQR_line_MHz": 14.4}, "Pd3": {"Vzz_1e21_V_per_m2": -3.04, "asymmetry": 0.05, "isotope": "105Pd", "quadrupole_coupling_size_MHz": 48.5, "highest_NQR_line_MHz": 14.6}, "Pt1": {"Vzz_1e21_V_per_m2": -10.2, "asymmetry": 0.88, "Vzz_axis": "along c"}, "Pt2": {"Vzz_1e21_V_per_m2": -11.6, "asymmetry": 0.85, "Vzz_axis": "at 30° to its shortest bond (to Pt)"}}}, "ground_state": {"method": "r²SCAN", "program": "our DFT code", "energy_above_hull_meV_per_atom": 0, "magnetic_order": "none"}, "notes_on_the_results": {"notes": ["At Pt1, a coarser mesh of k-points changes the gradient by 9%.", "At Pt2, a coarser mesh of k-points changes the gradient by 6%.", "By Löwdin's projections in our DFT code, Pt1's d orbitals hold 8.95 electrons, and dxy + dx²−y² − (dxz + dyz)/2 − dz² is +0.23, with z along the axis of Vzz; Pt2's d orbitals hold 8.97 electrons, and dxy + dx²−y² − (dxz + dyz)/2 − dz² is +0.21, with z along the axis of Vzz. These counts move charge from anions to cations, so they compare only between sites with like neighbours, and to about 0.03 electron. A positive imbalance makes Vzz more positive, but uneven p orbitals, which aren't counted, often outweigh it.", "The gradient at Pd1, Pd2, Pd3, Pt1 and Pt2 is what is left of large parts that cancel. In our repeats of gradients over 0.3 × 10²¹ V/m² that passed our other checks, our DFT code's and VASP's sizes differed by over a quarter at 3 of 36 sites of Pd.", "At Sr1, Sr2, Pd1, Pd2 and Pd3, a coarser mesh of k-points may change the gradient by up to a quarter, or by 0.04 × 10²¹ V/m² where it is small.", "We haven't compared a gradient at Pt1 and Pt2 with measurement, so the known error doesn't cover it.", "Where the asymmetry is near 1, Vzz's sign and axis say little."]}, "run_times": {"this_property": ["Our DFT code, r²SCAN single point with electric field gradients (12 atoms, 880 k-points): 69 s on 4 vCPUs (Intel Xeon).", "Our DFT code, r²SCAN single point with electric field gradients on a coarser k-mesh as a check (12 atoms, 392 k-points): 1.8 min on 4 vCPUs (Intel Xeon).", "Our DFT code, r²SCAN single point (12 atoms, 392 k-points): 52 s on 4 vCPUs (AMD EPYC).", "Together these used 15 vCPU-minutes."]}}